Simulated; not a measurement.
{"formula": "Ni2AuAl", "space_group": "P4/mmm", "property": "orbital make-up of the electronic states", "method": {"name": "r²SCAN, with Löwdin's projections of the states", "program": "our DFT code", "known_error": "In our tests on 61 crystals, our DFT code and VASP agreed within 0.05 eV on a centre and 1 point on a share nine times in ten, but another choice of orbitals often changes a share by 10 to 60% of itself, and typically moves a centre by 0.1 eV, or by 0.3 for an early metal's d and 0.7 for a metal's p."}, "notes": ["Our DFT code projects the states on free atoms' orbitals, made orthogonal by Löwdin's method, and our own script averages over energy, so counts and shares are approximate.", "A shell's centre is the mean energy of the middle 80% of its filled states, over all its element's atoms, and its marks are the means around their 10% and 90% points. Its count includes its share of the bonds, so a formally empty shell has one too.", "Energies are from the Fermi level, and states are counted down to −12 eV, or −17 for Al 3p. A shell may have gaps between its marks, so its centre is a mean and needn't be a level. Weight in a distant band can pull a mark far out, and the centre too.", "Densities of states are of both spins, and are converged to about 5%, except beside narrow peaks and in dips. Those at the Fermi level are averaged over about 0.1 eV, so beside a steep edge they take in its tail.", "The rest of the states lies in shells that aren't named, such as most elements' outer s, or in no orbital, as between the atoms. Most metals' empty p shells aren't projected on, so their neighbours' counts and shares take in part of that weight.", "These states are calculated without spin–orbit coupling, which would split Au 5d."], "structure": {"cell": {"a": 2.873, "c": 6.202}, "sites": [["Ni", "2g", 0, 0, 0.2813], ["Au", "1c", 0.5, 0.5, 0], ["Al", "1d", 0.5, 0.5, 0.5]], "relaxed_in": "r²SCAN", "starting_structure": "a calculated one from the Alexandria database"}, "values": {"filled_shells": {"Ni 3d": {"electrons_per_atom": 9.0, "centre_eV": -1.73, "lower_mark_eV": -3.8, "upper_mark_eV": -0.7}, "Au 5d": {"electrons_per_atom": 9.7, "centre_eV": -4.76, "lower_mark_eV": -6.3, "upper_mark_eV": -2.0}, "Al 3p": {"electrons_per_atom": 2.5, "centre_eV": -4.41, "lower_mark_eV": -8.0, "upper_mark_eV": -1.2}}, "states_at_the_fermi_level_per_eV_per_atom": 0.5, "mean_states_per_eV_per_atom_in_ranges_from_the_fermi_level": {"−1.5 to 0 eV": 1.42, "−0.3 to 0 eV": 0.54, "0 to 0.3 eV": 0.45, "0 to 1.5 eV": 0.34}, "shares_at_the_fermi_level_percent": {"Ni 3d": 64, "Al 3p": 15, "Au 5d": 5, "the rest": 16}, "states_at_the_fermi_level_per_eV_per_atom_of_its_element": {"Ni 3d": 0.64, "Au 5d": 0.1, "Al 3p": 0.3}}, "ground_state": {"method": "r²SCAN", "program": "our DFT code", "energy_above_hull_meV_per_atom": 71, "magnetic_order": "none"}, "notes_on_the_results": {"notes": ["Within 1.5 eV of the Fermi level the density of states, per eV and atom and averaged over about 0.1 eV, is highest (2.52) at the lower end of that range. Within 1.5 eV of the Fermi level it is lowest (0.27) at +1.10 eV.", "The remaining notes are on the crystal's structure and ground state.", "The crystal's relaxation began in space group Pmmm with 4 atoms in the primitive cell, and ended within 0.03 Å of the higher symmetry of space group P4/mmm."]}, "run_times": {"this_property": ["Our DFT code, r²SCAN single point with density of states (4 atoms, 864 k-points, 5,819-point k-mesh for the density of states): 43 s on 4 vCPUs (Intel Xeon)."]}}